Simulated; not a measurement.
{"material": "amorphous Ta₅₉Nb₃₆Ba₅ oxide", "family": "optical oxide films and glasses", "design": {"base": "Ta", "second": "Ba", "second_percent": 5, "third": "Nb", "third_percent": 36, "fourth": null, "fourth_percent": 0}, "nominal_atomic_percent": {"Ba": 1.46, "Nb": 10.51, "O": 70.8, "Ta": 17.23}, "method": "One cell of this glass, which learned potentials quenched from the melt and DFT then relaxed. One cell's values scatter about the glass's. Springs kept the hot anions from pairing. So fast a quench leaves more disorder than a real glass has, and the composition may really crystallise or unmix. VASP then calculated the cells in r²SCAN+rVV10 at one k-point, without spin. A cell counts as relaxed if no force is over 0.15 eV/Å. A learned potential proposes how the ions follow a strain or a field, and directions in which it slides are pinned. That can leave one cell's modulus a fifth too high. The moduli are Voigt's averages, an upper bound. Neighbours are counted within 1.32 times the cation's usual distance to its three nearest anions, and their means are over the cations. The mean bond length averages each kind of bond's median. The formation energy is from the elements' crystals and molecules, whose runs had their own cutoff and k-meshes, with no correction. The electrons' responses are plain r²SCAN's. The spectrum is of independent electrons on a finer mesh, with the empty bands raised by HSE06's shift. Tauc's line is fitted where α is 30,000 to 200,000 per cm, and no gap is given where it ends well below the cells' lowest transitions. The index is at 633 nm, from ε∞ in a finite field, with that spectrum's dispersion.", "check_against_measurements": {"summary": "Against measurements on dense films and bulk glasses of oxides and oxynitrides, this method's mean error, and its root-mean-square error in a change, were: density 1% low and 5% (45 cases); Young's modulus 18% low and 21% (29 cases); index 1% high and 3% (34 cases); dielectric constant κ 3% low and 37% (76 cases); Tauc gap 13% low and 23% (31 cases, and 1 with no value). Over amorphous materials of all sorts, they were 1% high and 2% for 50 bond lengths, and 1% high and 13% for 53 coordination numbers. No formation energy or thermal conductivity was compared.", "properties": {"density": {"bar": "met", "least_change_taken_as_resolved": "12%"}, "Young's modulus": {"bar": "missed, with an error in a change of 21% (23% among films), against a bar of 11% and 64% for predicting no change", "least_change_taken_as_resolved": "26%"}, "refractive index": {"bar": "missed, with an error in a change of 4.1% among films, against a bar of 3.5% and 19% for predicting no change", "least_change_taken_as_resolved": "7%"}, "dielectric constant κ": {"bar": "missed, with an error in a change of 37% (45% among films), against a bar of 15% and 90% for predicting no change", "least_change_taken_as_resolved": "57%"}, "Tauc gap": {"bar": "missed, with an error in a change of 23%, against a bar of 9% and 39% for predicting no change", "least_change_taken_as_resolved": "26%"}, "mean bond length": {"bar": "missed, with an error in a change of 2.7% among films, against a bar of 2% and 22% for predicting no change", "least_change_taken_as_resolved": "4%"}, "mean coordination number": {"bar": "missed, with an error in a change of 13% (15% among films), against a bar of 10% and 69% for predicting no change", "least_change_taken_as_resolved": "17%"}}}, "atoms_in_the_cell": {"Ba": 2, "Nb": 10, "O": 72, "Ta": 18}, "density_g_per_cm3": 6.22, "youngs_modulus_gpa": 70.085, "mean_coordination": 5.767, "mean_bond_length_angstrom": 2.034, "formation_energy_ev_per_atom": -2.99, "static_dielectric_constant": 16.658, "refractive_index": 2.078, "tauc_gap_ev": 4.54, "bulk_modulus_gpa": 58.461, "shear_modulus_gpa": 26.952, "electronic_dielectric_constant": 4.131, "hse06_gap_between_levels_at_gamma_ev": 4.39, "failures": [], "structure_from_the_learned_potential": {"cubic_cell_side_angstrom": 11.59, "positions_angstrom": {"Ba": [[5.859, 9.968, 7.104], [5.464, 2.806, 4.005]], "Nb": [[9.229, 3.337, 2.271], [6.026, 7.026, 3.737], [10.649, 5.265, 7.966], [10.943, 9.581, 6.104], [3.424, 3.544, 0.192], [10.599, 8.752, 3.091], [11.337, 8.514, 9.28], [5.089, 5.65, 7.029], [9.422, 5.993, 4.922], [4.52, 9.188, 11.433]], "O": [[7.622, 10.823, 2.994], [8.868, 5.041, 9.021], [6.76, 5.665, 10.922], [10.894, 8.464, 11.179], [3.017, 2.26, 6.811], [3.523, 5.426, 0.808], [2.518, 7.836, 3.71], [6.039, 8.887, 3.958], [7.755, 6.751, 4.55], [4.438, 6.998, 2.352], [2.77, 3.417, 4.358], [5.184, 8.871, 9.543], [8.918, 4.572, 3.58], [6.871, 7.251, 1.667], [1.668, 5.307, 2.664], [6.688, 0.852, 11.482], [9.669, 4.239, 6.136], [9.334, 10.447, 6.645], [6.496, 3.299, 9.592], [9.747, 8.823, 4.789], [9.295, 8.276, 1.856], [7.607, 2.314, 2.405], [9.563, 1.202, 1.49], [7.633, 8.079, 10.59], [5.359, 3.861, 0.585], [11.156, 3.61, 2.085], [0.613, 9.546, 4.659], [0.385, 3.751, 4.695], [2.276, 11.491, 5.249], [10.697, 6.691, 3.863], [9.602, 1.521, 6.876], [0.62, 2.155, 6.497], [0.65, 4.83, 7.066], [3.778, 10.854, 10.727], [5.099, 6.588, 5.27], [4.911, 7.277, 11.341], [5.71, 0.634, 2.253], [1.903, 1.405, 9.094], [6.028, 5.174, 2.822], [0.825, 1.433, 2.876], [0.624, 8.287, 2.163], [8.019, 0.189, 8.779], [5.94, 9.613, 0.929], [0.811, 10.751, 0.743], [5.454, 0.743, 8.782], [11.095, 3.693, 9.15], [9.833, 2.113, 4.019], [6.034, 4.266, 6.574], [10.153, 9.897, 9.031], [3.639, 9.149, 5.951], [8.661, 2.374, 10.279], [8.343, 10.529, 0.529], [4.007, 2.076, 10.673], [1.413, 9.079, 9.92], [0.099, 8.425, 7.305], [3.013, 8.96, 0.903], [3.192, 11.228, 7.88], [5.699, 0.097, 5.064], [9.857, 6.553, 6.706], [3.803, 10.356, 3.277], [10.659, 10.587, 2.666], [8.768, 4.217, 0.62], [3.299, 5.014, 6.65], [10.934, 0.962, 9.295], [11.154, 6.602, 9.147], [2.738, 2.871, 1.741], [0.206, 1.713, 0.142], [0.176, 11.203, 7.025], [6.415, 7.206, 7.737], [1.886, 3.644, 10.671], [4.82, 5.77, 8.987], [1.607, 7.027, 0.34]], "Ta": [[10.467, 2.629, 5.626], [11.389, 0.515, 1.644], [1.018, 8.876, 0.278], [2.476, 6.863, 2.041], [7.787, 8.727, 0.722], [1.238, 3.438, 2.973], [7.638, 0.487, 1.605], [5.51, 5.727, 1.04], [3.708, 0.625, 9.497], [5.672, 10.786, 3.507], [2.032, 3.712, 6.093], [6.043, 7.121, 9.593], [8.02, 4.2, 10.401], [0.496, 2.37, 10.01], [7.01, 1.476, 9.804], [9.783, 0.06, 8.125], [1.891, 0.602, 6.859], [2.652, 9.546, 4.534]]}}, "structure_relaxed_by_dft": {"cubic_cell_side_angstrom": 11.443, "positions_angstrom": {"Ba": [[5.774, 9.85, 6.948], [5.41, 2.793, 4.122]], "Nb": [[9.058, 3.358, 2.303], [5.937, 6.936, 3.7], [10.603, 5.202, 7.933], [10.532, 8.95, 6.265], [3.296, 3.602, 0.046], [10.498, 8.672, 3.128], [0.174, 8.327, 8.998], [5.097, 5.564, 6.947], [9.403, 6.168, 4.844], [4.43, 9.154, 11.242]], "O": [[7.406, 10.668, 2.946], [8.798, 5.151, 8.926], [6.71, 5.63, 10.798], [10.802, 8.696, 10.814], [2.987, 2.111, 6.758], [3.408, 5.459, 0.634], [2.379, 7.506, 3.837], [5.925, 8.79, 3.975], [7.592, 6.591, 4.569], [4.333, 6.889, 2.337], [2.767, 3.295, 4.283], [5.127, 8.828, 9.372], [8.901, 4.63, 3.616], [6.797, 7.235, 1.693], [1.672, 5.201, 2.58], [6.568, 0.895, 11.289], [9.596, 4.488, 6.177], [9.203, 10.313, 6.268], [6.483, 3.259, 9.386], [9.389, 8.34, 4.722], [9.296, 8.218, 1.758], [7.426, 2.329, 2.485], [9.36, 1.267, 1.552], [7.602, 8.041, 10.443], [5.228, 3.835, 0.508], [10.982, 3.506, 2.096], [0.353, 9.161, 4.806], [0.391, 3.764, 4.678], [2.08, 11.194, 5.134], [10.716, 6.578, 3.675], [9.464, 1.591, 6.873], [0.577, 2.077, 6.407], [0.711, 4.738, 7.036], [3.776, 10.887, 10.642], [4.963, 6.454, 5.202], [4.908, 7.258, 11.185], [5.499, 0.654, 2.194], [1.786, 1.278, 8.975], [5.971, 5.1, 2.748], [0.849, 1.392, 2.969], [0.728, 8.406, 2.251], [7.98, 11.44, 8.668], [5.835, 9.563, 0.916], [0.804, 10.712, 0.849], [5.453, 0.752, 8.56], [10.832, 3.562, 8.928], [9.65, 2.134, 4.093], [6.092, 4.193, 6.521], [10.106, 9.332, 8.328], [3.523, 8.912, 5.971], [8.644, 2.35, 10.114], [8.273, 10.485, 0.528], [3.939, 2.261, 10.26], [1.733, 8.945, 9.889], [0.758, 8.364, 7.23], [2.988, 8.764, 0.905], [3.16, 11.011, 7.747], [5.435, 0.116, 4.956], [10.079, 6.9, 6.631], [3.586, 10.019, 3.274], [10.459, 10.522, 2.793], [8.611, 4.169, 0.64], [3.325, 4.849, 6.612], [10.714, 0.738, 9.248], [11.308, 6.469, 9.119], [2.631, 2.845, 1.575], [0.126, 1.706, 0.18], [0.12, 10.95, 7.022], [6.41, 7.134, 7.598], [1.701, 3.593, 10.432], [4.798, 5.742, 8.89], [1.285, 6.962, 0.427]], "Ta": [[10.319, 2.771, 5.624], [11.191, 0.563, 1.74], [0.973, 8.87, 0.275], [2.375, 6.843, 2.032], [7.727, 8.683, 0.731], [1.254, 3.372, 2.923], [7.449, 0.534, 1.601], [5.411, 5.68, 1.0], [3.692, 0.682, 9.274], [5.416, 10.631, 3.41], [2.054, 3.589, 6.034], [6.037, 7.105, 9.464], [7.942, 4.172, 10.24], [0.383, 2.233, 9.871], [7.025, 1.41, 9.603], [9.713, 11.412, 7.855], [1.77, 0.461, 6.771], [2.454, 9.252, 4.607]]}}, "run_times": ["melt and quench on the learned potential PET-MAD-S 1.6 (with VASP's single points, to correct its pressure), 6 runs (100 to 102 atoms): 6,386 to 9,798 s each on 4 vCPUs (AMD EPYC, Intel Xeon).", "r²SCAN+rVV10 relaxation in VASP, 6 runs (100 to 102 atoms): 837 to 1,450 s each on 16 vCPUs (AMD EPYC).", "r²SCAN response to a field in VASP, 4 runs (100 to 102 atoms): 2,806 to 4,291 s each on 16 vCPUs (AMD EPYC).", "r²SCAN+rVV10 force constants in VASP, 4 runs (100 to 102 atoms): 573 to 1,289 s each on 16 vCPUs (AMD EPYC, Intel Xeon).", "r²SCAN+rVV10 elastic constants in VASP, 6 runs (100 to 102 atoms): 946 to 1,542 s each on 16 vCPUs (AMD EPYC, Intel Xeon).", "HSE06 levels in VASP, 4 runs (100 to 102 atoms): 459 to 495 s each on 16 vCPUs (AMD EPYC).", "r²SCAN optical spectrum in VASP, 4 runs (100 to 102 atoms): 801 to 1,550 s each on 16 vCPUs (AMD EPYC, Intel Xeon)."]}